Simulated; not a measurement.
{"material": "amorphous La₂Si₂O₇", "defect": "Yb in place of La", "method": "These results are calculated by density functional theory, in the hybrid HSE06 unless a key names another functional. The film is modelled by 6 periodic cells, with no surface, which were chosen from 8 for a low energy, a wide gap and few dangling bonds. First the learned potential PET-MAD-S 1.6 quenched them from the melt at about 70 K/ps, with springs to keep hot anions from pairing. r²SCAN then aged each by keeping whichever of over 100 local disturbances lowered it, and r²SCAN+rVV10 relaxed it to zero stress. Plain r²SCAN then relaxed its atoms once more. Each site is a random La atom of a cell. The film only relaxes about the defect, and isn't melted or annealed with it, so an impurity that was there during growth may be bonded otherwise. Our plane-wave PAW DFT code relaxed each charge at fixed volume and spin, first in r²SCAN (500 eV) from distorted starts and from the neighbouring charges' structures, and then in HSE06 (450 eV) from the best of those, at Γ. Spin–orbit coupling and zero-point motion are left out. Charged cells have Kumagai and Oba's correction, and vertical levels that of Gake et al., both in our own code, with the film's dielectric constants from perturbation theory in r²SCAN, at Γ in one to three of its cells.", "known_error": "In our tests, mostly on vacancies, H and main-group guests in oxides and nitrides, a site's thermodynamic level in HSE06 moved by 0.05 eV in VASP at the same structures (root mean square), by 0.2 in a cell four times as large, and by 0.2 with 60% more starts, which moved a mean of six sites by 0.1. Most hardly moved, and a few by 1 eV or more. Those starts moved HSE06's vertical levels by 0.4 eV, and formation energies in both HSE06 and r²SCAN by 0.2, apart from two sites in Si₃N₄. Where we compared them, HSE06's gaps of such cells lay from about 1.5 eV under measured ones (SiO₂ and AlN) to about 1 over (Nb₂O₅), so whether a level near an edge is in a real film's gap isn't settled.", "check_against_measurements": "In HSE06, eleven vertical levels in amorphous oxides were 0.9 eV from measured absorption, photoemission and detrapping energies (root mean square), which misses our bar of 0.6, though an absorption also has the attraction that these leave out. The error in a change was 1.2 eV, against 2.1 for predicting none. HSE06's thermodynamic levels in two silicate glasses failed against redox potentials in melts: under 80% of pairs were in order, and changes were worse than predicting none. A melt compensates each charge and these cells don't, and the errors follow the defect's charge, by about 1 eV for each unit.", "warnings": ["Where a relaxed state has an unpaired hole on the film's anions, its spin was only tried parallel to the 4f shell's."], "definitions": "A level is the Fermi level at which two relaxed charges are equal in energy, whatever barrier lies between them. A vertical level keeps the atoms of its first charge, and has no attraction between electron and hole. Each method's edges are its own highest filled and lowest empty levels of the same cell with nothing added. They can be tail states, and they and the film's own traps can lie on the miscoordinated atoms that a fast quench leaves. U is the level at which a charge gains an electron less that at which it loses one. It is given only at sites where every carrier is on or beside the defect, and the spin on the Yb changes in both steps with no bond between anions made or broken, so its mean needn't be the difference of the mean levels. A carrier counts as spread if under about half of it lies in a sphere of 15 atoms' volume. So small a cell can't hold a shallow, hydrogen-like state. A state with no unpaired electron is spin-restricted. Each method has its own state of each charge, which is the lowest that it found, except that one with a spread carrier has to be 0.7 eV lower to count, and one with a carrier trapped elsewhere 0.5 eV. Charges that weren't tried can be lower, as the film itself can trap further carriers. A bond is any contact within 0.45 Å of the covalent radii's sum that no third atom bridges at over 80°. Formation energies have the Fermi level at the method's own valence edge, and exchange atoms with fcc Yb and double hcp La. They leave out what the glass itself gained, where undoing the defect shows a gain. If the Yb held all the change, its formal valence would be the charge plus 3. An atom's spin or share is that in its Voronoi cell.", "charges_tried": ["+1", "0", "−1"], "site": "6 of 6", "place_angstrom": [4.13, 1.22, 0.53], "bonds_of_the_La_that_was_there_in_r2scan": "O at 2.32, O at 2.38, O at 2.41, O at 2.52, O at 2.52, O at 2.59, O at 2.67 Å", "the_host_cells_atoms_by_number_of_bonds_in_r2scan": {"La": {"6": 3, "7": 9, "8": 8}, "O": {"2": 5, "3": 45, "4": 20}, "Si": {"4": 20}}, "structure_before_relaxing_made_from_the_r2scan_host": {"lattice_angstrom": [[11.977, -0.311, 0.285], [-0.309, 11.547, -0.32], [0.277, -0.315, 11.584]], "positions_angstrom": {"La1": [6.48, 7.74, 9.42], "La2": [6.66, 2.02, 5.07], "La3": [6.73, 9.96, 1.28], "La4": [5.47, 8.17, 4.59], "La5": [9.79, 0.38, -0.18], "La6": [0.75, 9.2, 0.28], "La7": [9.28, 1.43, 8.03], "La8": [9.36, 7.27, 3.29], "La9": [0.95, -0.21, 9.03], "La10": [10.35, 4.17, 1.32], "La11": [0.18, 10.12, 3.99], "La12": [3.38, 5.8, 7.99], "La13": [4.55, 1.27, 8.06], "La14": [1.19, 6.81, 2.99], "La15": [9.71, 8.81, 7.21], "La16": [10.14, 1.26, 3.69], "La17": [2.3, 3.26, 2.92], "La18": [10.43, 4.46, 5.61], "La19": [10.85, 5.68, 9.47], "O20": [10.9, 0.72, 9.35], "O21": [4.3, 6.11, 5.93], "O22": [7.11, 6.42, 4.7], "O23": [6.88, 0.84, 7.22], "O24": [5.88, 3.31, 6.88], "O25": [1.76, 9.28, 9.64], "O26": [8.2, 0.31, 10.0], "O27": [4.76, 9.42, 2.6], "O28": [12.27, -0.19, 2.82], "O29": [6.24, 9.87, 10.7], "O30": [9.47, 3.77, 10.65], "O31": [1.03, 2.46, 6.84], "O32": [11.06, 7.54, 11.03], "O33": [10.6, 5.21, 3.43], "O34": [10.61, 9.65, 9.42], "O35": [6.36, 10.16, 8.28], "O36": [7.37, 7.7, 7.06], "O37": [9.0, 10.79, 2.36], "O38": [4.6, 4.47, 3.8], "O39": [3.07, 10.6, 7.9], "O40": [2.05, 1.42, 4.75], "O41": [12.03, 2.73, 4.66], "O42": [4.12, 8.09, 8.87], "O43": [1.0, 4.77, 1.53], "O44": [1.9, 1.77, 1.2], "O45": [6.54, 0.85, 1.4], "O46": [1.96, 8.95, 2.43], "O47": [4.11, 1.54, 3.18], "O48": [1.06, 5.03, 7.97], "O49": [8.48, 10.72, 6.93], "O50": [2.17, 5.01, 4.57], "O51": [11.52, 7.1, 7.72], "O52": [6.55, 3.22, 2.64], "O53": [7.26, 5.24, 10.86], "O54": [7.47, 9.0, 3.43], "O55": [11.27, 1.8, 1.48], "O56": [9.02, 2.71, 5.3], "O57": [3.42, 3.42, 8.47], "O58": [4.2, 3.59, 1.38], "O59": [4.5, 0.99, 5.71], "O60": [8.79, 9.69, -0.13], "O61": [8.8, 2.25, 1.72], "O62": [9.44, 6.7, 5.76], "O63": [9.03, 7.57, 9.39], "O64": [5.59, 0.6, 10.04], "O65": [7.43, 3.43, 8.99], "O66": [1.95, 6.67, 11.94], "O67": [12.51, -0.58, 11.76], "O68": [2.17, 8.09, 7.31], "O69": [0.2, 9.83, 6.65], "O70": [2.98, 1.52, 10.12], "O71": [0.68, 7.87, 5.06], "O72": [5.75, 5.52, 8.5], "O73": [10.85, 3.44, 7.93], "O74": [9.69, 9.52, 4.64], "O75": [3.6, 6.93, 3.56], "O76": [2.86, 10.77, 3.8], "O77": [0.92, 2.81, 9.33], "O78": [5.92, 5.64, 1.75], "O79": [5.99, 10.03, 5.71], "O80": [2.6, 4.29, 10.76], "O81": [3.07, 10.71, 0.98], "O82": [12.04, 4.78, 11.23], "O83": [7.89, 5.05, 6.98], "O84": [8.52, 6.01, 1.39], "O85": [11.41, 8.09, 2.69], "O86": [8.15, 0.09, 4.7], "O87": [11.52, 0.4, 5.7], "O88": [6.63, 7.78, 0.38], "O89": [7.19, 2.75, 11.6], "Si90": [0.62, 1.9, 5.38], "Si91": [2.9, 9.1, 8.48], "Si92": [7.22, 2.29, 1.43], "Si93": [6.64, 4.35, 7.83], "Si94": [7.87, 3.77, 10.53], "Si95": [0.68, 8.25, 6.63], "Si96": [6.78, -0.47, 9.98], "Si97": [7.84, 6.48, 6.12], "Si98": [3.25, 9.93, 2.38], "Si99": [8.46, 10.24, 3.81], "Si100": [5.3, 4.27, 2.32], "Si101": [7.05, 6.28, 0.76], "Si102": [0.5, 1.01, 1.19], "Si103": [1.53, 5.15, 11.66], "Si104": [9.93, 8.52, 10.4], "Si105": [0.46, 3.54, 7.94], "Si106": [3.66, 5.65, 4.53], "Si107": [6.85, 10.77, 6.81], "Si108": [3.55, 0.76, 4.46], "Si109": [2.51, 3.01, 9.75], "Yb110": [4.13, 1.22, 0.53]}}, "gap_in_hse06_ev": 5.77, "gap_in_r2scan_ev": 4.46, "levels": [{"charges": "+1/0", "above_valence_edge_in_hse06_ev": 0.96, "below_conduction_edge_in_hse06_ev": 4.8, "above_valence_edge_in_r2scan_ev": 0.16, "notes_on_hse06": ["Here a carrier lies mainly on the film's atoms beyond the defect's first neighbours at charge +1, in a trap that the film has anyway or that the defect made."]}, {"charges": "0/−1", "above_valence_edge_in_hse06_ev": 4.55, "below_conduction_edge_in_hse06_ev": 1.21, "above_valence_edge_in_r2scan_ev": 3.29}], "vertical_levels": [{"from_charge": "0", "to_charge": "−1", "above_valence_edge_in_hse06_ev": 5.9, "below_conduction_edge_in_hse06_ev": -0.13, "notes_on_hse06": ["Here it lies within the conduction band."]}, {"from_charge": "−1", "to_charge": "0", "above_valence_edge_in_hse06_ev": 3.07, "below_conduction_edge_in_hse06_ev": 2.7}], "states_in_hse06": [{"charge": "+1", "unpaired_electrons": 2, "carriers": "some trapped elsewhere in the film", "lowest_of_the_charges_tried_at_fermi_levels": "below 0.96 eV", "formation_energy_in_r2scan_ev": 1.01, "correction_included_in_hse06_ev": 0.1, "bonds_of_the_added_Yb": "O at 2.13, O at 2.25, O at 2.28, O at 2.28, O at 2.35, O at 2.42, O at 2.97 Å", "atoms_with_most_spin": [{"atom": "Yb110", "spin": 0.99}, {"atom": "O20", "spin": 0.9, "from_the_added_atom_angstrom": 6.2, "bonds": "La at 2.48, La at 2.48, La at 2.54 Å"}], "other_minima": [{"uncorrected_energy_over_this_in_hse06_ev": 0.71, "unpaired_electrons": 2, "carriers": "on or beside the defect"}, {"uncorrected_energy_over_this_in_hse06_ev": 1.0, "unpaired_electrons": 2}], "unpaired_electrons_tried_in_either_method": [2], "starts": {"HSE06": 3, "r²SCAN": 9}, "largest_force_ev_per_angstrom": 0.042, "relaxed_positions_of_atoms_that_moved_over_0.15_angstrom": {"La2": [6.49, 1.92, 5.04], "La3": [6.54, 9.97, 1.28], "La5": [9.72, 0.31, 0.04], "La7": [9.14, 1.51, 7.89], "La9": [1.06, -0.34, 9.14], "La13": [4.59, 1.24, 8.2], "O29": [6.37, 9.79, 10.65], "O33": [10.37, 5.09, 3.45], "O37": [8.92, 10.88, 2.26], "O44": [1.99, 1.62, 1.3], "O45": [6.38, 0.9, 1.29], "O46": [1.99, 9.08, 2.31], "O47": [4.3, 1.62, 3.47], "O56": [9.03, 2.59, 5.54], "O58": [4.26, 3.37, 1.36], "O59": [4.38, 0.9, 5.92], "O64": [5.57, 0.56, 10.24], "O70": [3.03, 1.5, 10.28], "O78": [5.85, 5.56, 1.61], "O81": [3.41, 10.88, 1.03]}}, {"charge": "0", "unpaired_electrons": 1, "carriers": "on or beside the defect", "lowest_of_the_charges_tried_at_fermi_levels": "above 0.96 eV and below 4.55 eV", "formation_energy_in_r2scan_ev": 1.17, "bonds_of_the_added_Yb": "O at 2.14, O at 2.25, O at 2.27, O at 2.29, O at 2.31, O at 2.44, O at 2.87 Å", "atoms_with_most_spin": [{"atom": "Yb110", "spin": 0.99}], "unpaired_electrons_tried_in_either_method": [1], "starts": {"HSE06": 1, "r²SCAN": 10}, "largest_force_ev_per_angstrom": 0.033, "relaxed_positions_of_atoms_that_moved_over_0.15_angstrom": {"O44": [1.98, 1.67, 1.27], "O45": [6.38, 0.91, 1.32], "O46": [2.01, 9.07, 2.3], "O47": [4.24, 1.62, 3.39], "O58": [4.26, 3.42, 1.35], "O59": [4.41, 0.93, 5.88], "O64": [5.53, 0.54, 10.26], "O70": [3.13, 1.61, 10.31], "O81": [3.31, 10.89, 1.0]}}, {"charge": "−1", "unpaired_electrons": 0, "carriers": "on or beside the defect", "lowest_of_the_charges_tried_at_fermi_levels": "above 4.55 eV", "formation_energy_in_r2scan_ev": 4.46, "correction_included_in_hse06_ev": 0.17, "bonds_of_the_added_Yb": "O at 2.33, O at 2.35, O at 2.36, O at 2.53, O at 2.57, O at 2.59, O at 2.90 Å", "unpaired_electrons_tried_in_either_method": [0], "starts": {"HSE06": 1, "r²SCAN": 10}, "largest_force_ev_per_angstrom": 0.02, "relaxed_positions_of_atoms_that_moved_over_0.15_angstrom": {"O47": [4.29, 1.6, 3.38], "O59": [4.41, 0.91, 5.85]}}]}